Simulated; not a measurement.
{"formula": "Tl2Ni(SeO3)2", "space_group": "C2/m", "property": "effective masses", "method": {"name": "r²SCAN+U+rVV10 without spin–orbit coupling or phonons, as the bare bands' conductivity masses, averaged over each edge's carriers at 300 K", "program": "The DFT code and BoltzTraP2 26.3.1"}, "notes": ["A carrier's mass is the harmonic mean over directions.", "The distance to the next band is the least at one k-point, among the states within 0.1 eV of the edge.", "The masses are averaged over magnetic domains.", "The moments are held in their order, which a real crystal may have lost at 300 K. Another order, even of nearly the same energy, can halve or double a heavy mass.", "Values are capped at 50 mₑ. A heavier mass is only rough, and the interpolation's noise can make it far too light.", "These masses can depend strongly on the U, and with the same U two codes differed by a quarter in one of our tests. Real carriers in such a crystal may hop as small polarons, which are left out.", "The remaining notes are on the crystal's structure and ground state.", "In our tests on oxides of divalent Mn or Ni, the gap in r²SCAN with a U was mostly too narrow, by up to 1.8 eV.", "r²SCAN+U+rVV10 can choose the wrong magnetic order, or give one to a crystal that really has none."], "caution": "Some of these results are doubtful; see the notes after them.", "values": {"electron_mass_mₑ": 22, "electron_masses_by_direction_mₑ": {"at 4° from a": 11, "along b": 29, "at 4° from the normal to the ab plane": "over 50"}, "electron_density_of_states_mass_mₑ": 14, "effective_density_of_conduction_states_at_300_K_per_cm3": 1.3e+21, "distance_to_the_next_conduction_band_of_its_spin_eV": 1.19, "hole_mass_mₑ": 3.3, "hole_masses_by_direction_mₑ": {"at 19° from the normal to the bc plane": 1.9, "along b": 3.2, "at 19° from c": 12}, "hole_density_of_states_mass_mₑ": 4.5, "effective_density_of_valence_states_at_300_K_per_cm3": 2.4e+20, "distance_to_the_next_valence_band_of_its_spin_eV": 0.11}, "structure": {"cell": {"a": 11.713, "b": 5.291, "c": 7.676, "beta": 127.16}, "sites": [["Tl", "4i", 0.1859, 0, 0.7351], ["Ni", "2a", 0, 0, 0], ["Se", "4i", 0.4514, 0, 0.6867], ["O", "4i", 0.3679, 0, 0.1379], ["O", "8j", 0.1023, 0.2514, 0.236]], "relaxed_in": "r²SCAN+U+rVV10 (U = 2.4 eV on Ni)", "starting_structure": "a calculated one from the Alexandria database"}, "ground_state": {"method": "r²SCAN+U+rVV10", "program": "dft", "energy_above_hull_meV_per_atom": 119, "magnetic_order": "antiferromagnetic"}, "notes_on_the_results": {"notes": ["Electrons: 10.8 mₑ at 4° from a, 28.7 along b and 100 at 4° from the normal to the ab plane, with a harmonic mean of 21.8. Their density-of-states mass, with all bands and valleys, is 13.8 mₑ. At the edge's own wavevector, the next band of its spin lies 1.33 eV higher. Among the states within 0.1 eV of the edge, that vertical distance falls to about 1.19 eV.", "The gap of these bands, 1.72 eV, is well under HSE06's, 2.92, but HSE06 can overstate the gaps of such compounds, so either may be the nearer.", "The magnetic cell is twice as large as the crystal's primitive cell. That folds the bands, so the next band can be the same one, brought from another wavevector."], "on_the_method": {"known_error": "We have no test on magnets or on bands as narrow as its electrons' and holes', whose masses depend strongly on the functional and the U, and whose real carriers often hop as small polarons."}}, "run_times": {"this_property": ["r²SCAN+U+rVV10 single point with band energies, 6 runs (22 atoms, 120 k-points, spin-polarised): from 30 s (bands at 1 k-point) to 2.6 min (bands at 320 k-points) on 16 vCPUs, summing to 8.6 min.", "BoltzTraP2, band interpolation and Boltzmann transport (22 atoms, 8 bands, 607 irreducible k-points): 6 s on 4 vCPUs (Intel Xeon).", "Together these used 2.3 vCPU-hours."]}}